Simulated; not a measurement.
{"formula": "K2IrTe3O12", "space_group": "C2/m", "property": "band gap", "method": {"name": "HSE06, without phonons or spin–orbit coupling", "program": "The DFT code (and the DFT code for the ground state's spin–orbit coupling)", "known_error": "In our one test on a magnet of a 4d or 5d metal HSE06's gap was about 2 eV wider than the measured one, and in 44 magnetic insulators of 3d metals it missed by 0.7 eV on average."}, "notes": ["Whether the gap is direct is judged in the zone of the magnetic cell, which is twice as large as the crystal's primitive cell and folds its bands.", "Spin–orbit coupling, which is left out, may change this gap.", "An atomic sphere holds only a third to three quarters of a 4d or 5d ion's spin.", "The remaining notes are on the crystal's structure and ground state.", "The magnetic orders were compared without spin–orbit coupling, which is strong on Ir, and can change which is lowest.", "r²SCAN can choose the wrong magnetic order, or give one to a crystal that really has none."], "caution": "Some of these results are doubtful; see the notes after them.", "structure": {"cell": {"a": 12.1, "b": 7.203, "c": 7.063, "beta": 123.39}, "sites": [["K", "4i", 0.364, 0, 0.6117], ["Ir", "2a", 0, 0, 0], ["Te", "2c", 0, 0, 0.5], ["Te", "4e", 0.25, 0.25, 0], ["O", "4i", 0.0813, 0, 0.3381], ["O", "4i", 0.3229, 0, 0.0631], ["O", "8j", 0.1213, 0.1992, 0.6825], ["O", "8j", 0.1328, 0.1969, 0.0937]], "relaxed_in": "r²SCAN", "starting_structure": "a guess, made by putting other elements into another crystal's structure, and relaxing or resizing it with learned potentials"}, "values": {"band_gap_eV": 1.7, "gap_type": "direct", "least_direct_gap_eV": 1.7, "band_gap_with_spin_orbit_eV": null, "sizes_of_the_largest_moments_within_atomic_spheres_μB": {"Ir": 0.5}}, "ground_state": {"method": "r²SCAN", "program": "The DFT code, and the DFT code for spin–orbit coupling, in r²SCAN's locally collinear form", "energy_above_hull_meV_per_atom": 0, "band_gap_eV": 0.47, "band_gap_with_spin_orbit_eV": 0.57, "magnetic_order": "antiferromagnetic"}, "notes_on_the_results": {"notes": ["HSE06 can hold up moments and open a false gap in a compound of a 4d or 5d metal that is really a metal, as many ruthenates and molybdates are.", "HSE06 with spin–orbit coupling isn't set up here for magnets. The change that the coupling makes in r²SCAN would leave a gap of 1.78 eV, but what it does to this partly filled shell there needn't hold in HSE06.", "The remaining notes are on the crystal's structure and ground state.", "The crystal's relaxation began in space group R-3m with 18 atoms in the primitive cell, and didn't keep that symmetry.", "The two runs' gaps are 0.57 eV with the coupling and 0.48 eV without it. The gap with the coupling is given as it stands, so its difference from the ground state's own gap includes the change of PAW data. The spins' common axis was held where it started, and another may be lower in energy.", "With spin–orbit coupling, Ir's spin density can point many ways within each atom, and r²SCAN has no unique form for that. The run with it takes the locally collinear form, which follows the spin's direction at each point. The gap and Ir's spin can depend strongly on that choice, and on the code. The projected form, which is the DFT code's default and takes only the spin along one axis, tends to give narrower gaps, and the multicollinear form wider ones. None is known to be the most accurate."]}, "run_times": {"this_property": ["HSE06 single point with band energies (36 atoms, 18 k-points, bands at 8 k-points, spin-polarised): 47 s on 32 vCPUs (Intel Xeon)."]}}